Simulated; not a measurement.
{"formula": "LaFe12O19", "space_group": "P6_3/mmc", "property": "refractive index and optical absorption", "method": {"name": "r²SCAN+U by independent particles, moved to HSE06's gap, without excitons, local fields, phonons or spin–orbit coupling", "program": "dft", "known_error": "We have no test on magnets, and in our tests on 54 other crystals with direct gaps over 1.2 eV, it missed the refractive index measured below the gap by 3% on average."}, "notes": ["In a magnet one shift for all transitions is crude, and those within an ion's own shell, which colour many such crystals, are missing. r²SCAN+U misplaces the f levels of La, so the transitions from or to them are unreliable.", "HSE06 can hold up moments and open a false gap in a compound that is really a metal, as many with one d electron or a mixed valence are.", "The onsets share the error of HSE06's gap. In our tests on 44 magnetic insulators of 3d metals, HSE06 missed the measured gap, mostly an edge of absorption, by 0.7 eV on average, and was usually too wide.", "The remaining notes are on the crystal's structure and ground state.", "In our tests on oxides, the gap in r²SCAN with a U missed measured ones by 0.5 eV on average, and was about as often too wide as too narrow.", "r²SCAN+U can choose the wrong magnetic order, or give one to a crystal that really has none."], "caution": "Some of these results are doubtful; see the notes after them.", "structure": {"cell": {"a": 5.913, "c": 22.806}, "sites": [["La", "2c", "1/3", "2/3", 0.25], ["Fe", "2a", 0, 0, 0], ["Fe", "2b", 0, 0, 0.25], ["Fe", "4f", "1/3", "2/3", 0.5279], ["Fe", "4f", "1/3", "2/3", 0.6897], ["Fe", "12k", 0.1676, 0.3352, 0.1087], ["O", "4e", 0, 0, 0.1539], ["O", "4f", "1/3", "2/3", 0.0563], ["O", "6h", 0.8182, 0.6364, 0.25], ["O", "12k", 0.1611, 0.3222, 0.5561], ["O", "12k", 0.4899, 0.9798, 0.1558]], "relaxed_in": "r²SCAN+U (U = 2.5 eV on Fe)", "starting_structure": "a calculated one from the Materials Project"}, "values": {"refractive_index_at_long_wavelengths": 2.39, "electronic_permittivity": 5.69, "refractive_index_at_589_nm": 2.52, "refractive_index_at_589_nm_by_polarisation": {"across c": 2.58, "along c": 2.4}, "birefringence_at_long_wavelengths": 0.099, "birefringence_at_589_nm": 0.186, "abbe_number": null, "onset_of_direct_absorption_at_1_per_μm_eV": 1.36, "onset_above_band_gap_eV": 0.38, "onset_of_direct_absorption_at_10_per_μm_eV": 3.04, "direct_absorption_at_589_nm_per_μm": 0.68, "efficiency_of_an_ideal_solar_cell_0.5_μm_thick_by_direct_absorption_percent": 14.6}, "ground_state": {"method": "r²SCAN+U", "program": "dft", "energy_above_hull_meV_per_atom": 24, "magnetic_order": "ferrimagnetic"}, "notes_on_the_results": {"notes": ["Those differ slightly, which adds to the error of any difference between the runs, and can by itself fail a check.", "Every transition is moved up by 0.42 eV, which makes the least direct gap 1.16 eV, as in HSE06. The band gap in HSE06 is 0.98 eV, and without phonons nothing is absorbed between the two.", "The transition across r²SCAN+U's least direct gap, at Γ, is forbidden or nearly so: its Kane energy 2|p|²/m is under 0.01 eV. The first transition at that point whose mean Kane energy is 1 eV or more lies 2.03 eV higher.", "Some polarisation reaches 1 per μm at 1.36 eV, and at 1.54 eV all of them do, a spread of 0.18 eV. By axis, it is first reached at 1.45 eV across c and 1.36 eV along c. In between, the strongest absorption falls back to 0.98 per μm, at 1.45 eV.", "Up to 8 eV, the mean ε₂, smoothed by 0.1 eV, has peaks of 0.47 at 1.7 eV, 5.0 at 3.5 eV, 6.8 at 4.6 eV and 5.8 at 5.4 eV.", "Light of 589 nm lies above the direct gap, so the index there is the real part of a complex one, which we haven't tested and which can change fast with the wavelength. The mean index rises by 0.2612 from 656 to 486 nm, for an Abbe number of 5.8, which doesn't count, since the crystal absorbs at or near those wavelengths.", "Sunlight (AM1.5G) offers 49.3 mA/cm² above the band gap of 0.98 eV, of which a film 500 nm thick on a mirror, with no reflection at its front, absorbs 23.6 by direct transitions. With only the radiative loss of a perfect absorber with that gap, a film's efficiency would be 14.6%."]}, "run_times": {"this_property": ["HSE06 single point (64 atoms, 9 k-points, spin-polarised): 8.6 min on 32 vCPUs (AMD EPYC).", "PBEsol+U single point, 2 runs (64 atoms, 9 k-points, spin-polarised): 30 to 33 s each on 4 vCPUs (AMD EPYC).", "PBEsol+U search for the lowest filling of the orbitals (64 atoms, 9 k-points, spin-polarised, light settings): 10 min on 16 vCPUs (AMD EPYC).", "HSE06 single point (64 atoms, 9 k-points, spin-polarised): 79 s on 32 vCPUs (AMD EPYC).", "r²SCAN+U single point with independent-particle optics (64 atoms, 98 k-points, 642 bands, k·p interpolation between the k-points, spin-polarised): 5.3 min on 16 vCPUs (AMD EPYC).", "r²SCAN+U single point with independent-particle optics (64 atoms, 98 k-points, 1 k-point for the optics, 222 empty bands, spin-polarised): 4.7 min on 16 vCPUs (AMD EPYC).", "Together these used 11 vCPU-hours."]}}